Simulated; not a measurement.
{"formula": "La8Ge5Te", "space_group": "I-4", "property": "plasma frequency and Fermi velocity", "method": {"name": "r²SCAN", "program": "The DFT code and BoltzTraP2 26.3.1", "known_error": "In our tests on 28 metals, its plasma frequencies missed the measured ones by 13% in the median and were mostly too high, most of all in the magnets Fe and FeSn, at 1.7 and 2.6 times the measured."}, "notes": ["BoltzTraP2 interpolated the bands from 192 irreducible k-points. The sums over the Fermi surface are at 300 K, without spin–orbit coupling. The plasma frequency is Drude's, unscreened. All electrons are taken to have one mean free path λ, which isn't calculated. Correlations that make electrons heavier are left out.", "These are the figures of the magnetic order that is given, and can change much with that order."], "caution": "The crystal's structure or ground state is in some doubt; see the notes after the results.", "structure": {"cell": {"a": 9.462, "c": 9.384}, "sites": [["La", "8g", 0.0659, 0.312, 0.9363], ["La", "8g", 0.0716, 0.1706, 0.3125], ["Ge", "2a", 0, 0, 0], ["Ge", "8g", 0.1293, 0.2492, 0.6243], ["Te", "2c", 0, 0.5, 0.25]], "relaxed_in": "r²SCAN", "starting_structure": "a calculated one from the Alexandria database"}, "values": {"plasma_frequency_eV": 1.52, "rms_fermi_velocity_1e5_m_per_s": 1.83, "resistivity_times_mean_free_path_1e-16_ohm_m2": 42.9, "lowest_plasma_frequency_eV": 1.38, "highest_plasma_frequency_eV": 1.77, "resistivity_times_mean_free_path_along_best_axis_1e-16_ohm_m2": 33.1, "resistivity_times_mean_free_path_along_worst_axis_1e-16_ohm_m2": 50.4, "spin_polarisation_of_current_percent": 48}, "ground_state": {"method": "r²SCAN", "program": "dft", "energy_above_hull_meV_per_atom": 20, "magnetic_order": "ferromagnetic", "kind_of_order_is_decided_in_this_method": false}, "notes_on_the_results": {"notes": ["The plasma frequency is 1.38 eV in the ab plane and 1.77 along c, with a root mean square of 1.52.", "The resistivity times λ is 50.4 × 10⁻¹⁶ Ω m² in the ab plane and 33.1 along c, with a harmonic mean of 42.9.", "The mean plasma frequency is 1.31 eV for the majority spin and 0.78 eV for the minority spin, which add in squares. In these sums the two spins have 0.53 and 0.27 states per eV and atom, with root-mean-square velocities of 1.93 and 1.60 × 10⁵ m/s. With one relaxation time, the current's spin polarisation is 48%, in favour of the majority spin.", "The remaining notes are on the crystal's structure and ground state.", "The magnetic order is undecided, since the lowest states are too close to rank with confidence. DFT often gives a metal weak moments that the real one lacks, so this one's may not be real."]}, "run_times": {"this_property": ["r²SCAN single point with band energies, 5 runs (14 atoms, 6×6×6 k-mesh, spin-polarised): from 76 s (bands at 32 k-points) to 3.2 min (bands at 320 k-points) on 16 vCPUs (AMD EPYC), summing to 11 min.", "BoltzTraP2, band interpolation and Boltzmann transport, 3 runs (14 atoms, 17 bands): from 3 s (32 irreducible k-points) to 3 s (192 irreducible k-points) on 4 vCPUs (AMD EPYC), summing to 9 s.", "Together these used 2.8 vCPU-hours."]}}